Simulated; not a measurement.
{"formula": "Fe9O10", "space_group": "P-1", "property": "a calculation that gave no result", "of": {"calculation": "the spins' linear response", "settings": {"transition": "Curie", "functional": "r2SCAN"}}, "method": {"name": "the spins' linear response, for the crystal as relaxed in r²SCAN+U (U = 2.5 eV on Fe)", "program": "dft"}, "notes": ["The remaining notes are on the crystal's structure and ground state.", "In our tests on oxides, the gap in r²SCAN with a U missed measured ones by 0.5 eV on average, and was about as often too wide as too narrow.", "r²SCAN+U can choose the wrong magnetic order, or give one to a crystal that really has none."], "caution": "The crystal's structure or ground state is in some doubt; see the notes after the results.", "structure": {"cell": {"a": 5.263, "b": 6.1, "c": 6.821, "alpha": 103.55, "beta": 97.33, "gamma": 107.57}, "sites": [["Fe", "1a", 0, 0, 0], ["Fe", "2i", 0.1928, 0.8909, 0.3869], ["Fe", "2i", 0.2004, 0.4022, 0.3845], ["Fe", "2i", 0.3705, 0.7906, 0.8011], ["Fe", "2i", 0.4134, 0.3057, 0.8039], ["O", "2i", 0.1101, 0.9481, 0.7036], ["O", "2i", 0.1197, 0.4406, 0.6797], ["O", "2i", 0.3197, 0.329, 0.1122], ["O", "2i", 0.3304, 0.8656, 0.0975], ["O", "2i", 0.4992, 0.2341, 0.4827]], "relaxed_in": "r²SCAN+U (U = 2.5 eV on Fe)", "starting_structure": "a calculated one from the Materials Project"}, "ground_state": {"method": "r²SCAN+U", "program": "dft", "energy_above_hull_meV_per_atom": 42, "magnetic_order": "ferrimagnetic"}, "notes_on_the_results": {"notes": ["The calculation in r²SCAN gave no ordering temperature. The response leaves out the U with which the crystal was relaxed. In this calculation its electrons settled in a metallic state, which is probably not their lowest, so there are no values.", "The remaining notes are on the crystal's structure and ground state.", "The lowest calculated mixture of competing phases rests on the fitted energy of Fe, with which that metal's compounds are usually off by 0.1 eV for each of its atoms, and seldom by over 0.3. Alloys and other metal-rich compounds of Fe are left out in r²SCAN+U, and one of them might lower the mixture."]}, "run_times": {"this_calculation": ["r²SCAN single point (19 atoms, 80 k-points, spin-polarised, light settings): 27 s on 16 vCPUs (AMD EPYC)."]}}